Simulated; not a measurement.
{"formula": "InSb2S4I", "space_group": "C2/m", "property": "electric field gradients and quadrupole couplings", "method": {"name": "r²SCAN+rVV10", "program": "dft", "known_error": "In our tests on 74 crystals, 83 quadrupole couplings of various elements lay typically 10% from the measured ones, and within 25% four times in five, though small ones can be far off."}, "notes": ["The gradients are for atoms at rest. Vzz is the tensor's principal value of largest size. A coupling is the size of eQVzz/h, for the isotope's tabulated quadrupole moment Q (Stone, IAEA, INDC(NDS)-0833, 2021). A site's number counts its element's sites in the structure's order.", "Spin–orbit coupling is left out, which can move the gradients at and beside In, Sb and I. In our tests it moved some heavy elements' by next to nothing, and Bi's in Bi₂Se₃ by over half.", "The remaining notes are on the crystal's structure and ground state.", "Without spin–orbit coupling, a narrow gap in r²SCAN+rVV10 of a compound of Sb, Te, Hg or Tl can be too wide as well as too narrow.", "With spin–orbit coupling a gap in r²SCAN+rVV10 is usually too narrow, so it needn't be nearer the real one than the gap without."], "structure": {"cell": {"a": 12.59, "b": 3.851, "c": 9.307, "beta": 115.44}, "sites": [["In", "2a", 0, 0, 0], ["Sb", "4i", 0.217, 0, 0.7641], ["S", "4i", 0.1665, 0, 0.2903], ["S", "4i", 0.3781, 0, 0.0545], ["I", "2d", 0, 0.5, 0.5]], "relaxed_in": "r²SCAN+rVV10", "starting_structure": "a calculated one, made by putting other elements into a structure from the Materials Project or the Crystallography Open Database and relaxing it with the learned potential PET-OMat"}, "values": {"sites": {"In": {"Vzz_1e21_V_per_m2": -4.12, "asymmetry": 0.65, "isotope": "115In", "quadrupole_coupling_size_MHz": 76.8, "highest_NQR_line_MHz": 12.4}, "Sb": {"Vzz_1e21_V_per_m2": -14.5, "asymmetry": 0.49, "isotope": "121Sb", "quadrupole_coupling_size_MHz": 191, "highest_NQR_line_MHz": 54.9}, "S1": {"Vzz_1e21_V_per_m2": -7.72, "asymmetry": 0.55, "isotope": "33S", "quadrupole_coupling_size_MHz": 13.0, "highest_NQR_line_MHz": 6.8}, "S2": {"Vzz_1e21_V_per_m2": 4.0, "asymmetry": 0.26, "isotope": "33S", "quadrupole_coupling_size_MHz": 6.71, "highest_NQR_line_MHz": 3.39}, "I": {"Vzz_1e21_V_per_m2": 26.2, "asymmetry": 0.51, "Vzz_axis": "at 35° to its shortest bond (to Sb)", "isotope": "127I", "quadrupole_coupling_size_MHz": 435, "highest_NQR_line_MHz": 125}}}, "ground_state": {"method": "r²SCAN+rVV10", "program": "dft", "energy_above_hull_meV_per_atom": 35, "magnetic_order": "none"}, "notes_on_the_results": {"notes": ["By Löwdin's projections, I's p orbital along the axis of Vzz holds 1.67 electrons, and the two across it 1.85 each on average. These counts move charge from anions to cations, so they compare only between sites with like neighbours, and to about 0.03 electron. In our tests an imbalance of under 0.2 electron followed the gradient poorly."]}, "run_times": {"this_property": ["r²SCAN+rVV10 single point with electric field gradients (8 atoms, 225 k-points): 30 s on 4 vCPUs (Intel Xeon).", "r²SCAN+rVV10 single point (8 atoms, 225 k-points): 41 s on 4 vCPUs (Intel Xeon).", "Together these used 4.7 vCPU-minutes."]}}